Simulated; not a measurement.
{"formula": "CePdGa3", "space_group": "Cmcm", "property": "magnetic ground state among collinear orders", "method": {"name": "r²SCAN", "program": "dft", "known_error": "On compounds of Ce, Yb and the actinides in our tests, it told rightly whether a magnet has a net moment or is an antiferromagnet in 29 of 41, and gave moments to 30 of 43 that have no magnetic order."}, "notes": ["The moments are spins alone, and a site's is that within a sphere whose radius is about 0.4 of its atom's shortest bond.", "r²SCAN leaves the 4f electron of trivalent Ce at the Fermi level, which can make an insulator a metal. A partly filled 4f shell has several states in r²SCAN, and a calculation can end in one that is up to 0.1 eV per atom above the lowest.", "r²SCAN can give a metal moments that are too large, or that the real one lacks, and can choose the wrong order.", "The moment on Ce is the spin alone, without the orbital moment, which opposes the spin and is usually larger."], "caution": "Some of these results are doubtful; see the notes after them.", "structure": {"cell": {"a": 6.401, "b": 10.289, "c": 5.871}, "sites": [["Ce", "4c", 0, 0.2316, 0.25], ["Pd", "4c", 0, 0.9055, 0.25], ["Ga", "4c", 0, 0.6634, 0.25], ["Ga", "8e", 0.2854, 0, 0]], "relaxed_in": "r²SCAN", "starting_structure": "a calculated one from the Materials Project"}, "values": {"magnetic_order": "antiferromagnetic", "kind_of_order_is_decided_in_this_method": true, "net_moment_μB_per_formula_unit": 0.0, "site_moments_μB": {"Ce": [0.99, -0.99]}, "list_of_orders_from_another_structure_or_filling": [{"order": "the ground state's order (spins opposed in half of the Ce–Ce pairs at 4.35 Å, half at 5.59 Å and all at 6.07 Å)", "energy_meV_per_magnetic_atom": -88}, {"order": "spins opposed in half of the Ce–Ce pairs at 4.35 Å, half at 5.59 Å and half at 6.07 Å", "energy_meV_per_magnetic_atom": -82}, {"order": "spins opposed in half of the Ce–Ce pairs at 4.35 Å, half at 5.59 Å and none at 6.07 Å", "energy_meV_per_magnetic_atom": -81}, {"order": "spins opposed in all of the Ce–Ce pairs at 4.35 Å, all at 5.59 Å and none at 6.07 Å", "energy_meV_per_magnetic_atom": -7.0}, {"order": "parallel spins", "energy_meV_per_magnetic_atom": 0}]}, "measured": ["The measured magnetic order is antiferromagnetic, by magnetic susceptibility, at low temperature (Seidel et al., Zeitschrift für Naturforschung B, 2014).", "A real order can be non-collinear, or repeat over a longer distance than any of the few arrangements that are calculated."], "ground_state": {"method": "r²SCAN", "program": "dft", "energy_above_hull_meV_per_atom": 0}, "notes_on_the_results": {"notes": ["By their coarse meshes of k-points, the list's energies can be several meV off.", "Learned potentials relaxed some other structures of this formula and put them higher, and DFT didn't calculate them, so one may still be lower.", "Spins are opposed in half of the Ce–Ce pairs at 4.36 Å and in half at 5.60 Å.", "This is the lowest state found from ten collinear starts. The list's distances and energies, per Ce, are from rougher runs with fewer k-points, on the structure to which parallel spins first relaxed. With the two compared states relaxed and with the full k-points, this state lies 4.6 meV per Ce below parallel spins. The list leaves out further states, from −5.1 up.", "Parallel spins gain 84 meV per Ce by a distortion that changes the crystal's symmetry, to which an opposed order led, and the comparison allows for that. Much of that gain may come from another filling of the f orbitals, and not from the atoms' moves.", "The list is from before parallel spins gained 84 meV per Ce, so its differences hold much of that gain, and aren't couplings of the spins."]}}